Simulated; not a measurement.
{"formula": "ScAsTe", "space_group": "P4/nmm", "property": "plasma frequency and Fermi velocity", "method": {"name": "r²SCAN", "program": "The DFT code and BoltzTraP2 26.3.1", "known_error": "In our tests on 28 metals, its plasma frequencies missed the measured ones by 13% in the median and were mostly too high, most of all in the magnets Fe and FeSn, at 1.7 and 2.6 times the measured."}, "notes": ["BoltzTraP2 interpolated the bands from 936 irreducible k-points. The sums over the Fermi surface are at 300 K, without spin–orbit coupling. The plasma frequency is Drude's, unscreened. All electrons are taken to have one mean free path λ, which isn't calculated. Correlations that make electrons heavier are left out."], "structure": {"origin_choice": 2, "cell": {"a": 3.911, "c": 8.773}, "sites": [["Sc", "2c", 0.25, 0.25, 0.2477], ["As", "2a", 0.75, 0.25, 0], ["Te", "2c", 0.25, 0.25, 0.6313]], "relaxed_in": "r²SCAN", "starting_structure": "a calculated one from the Alexandria database"}, "values": {"plasma_frequency_eV": 4.91, "rms_fermi_velocity_1e5_m_per_s": 7.74, "resistivity_times_mean_free_path_1e-16_ohm_m2": 18.3, "lowest_plasma_frequency_eV": 2.39, "highest_plasma_frequency_eV": 5.77, "resistivity_times_mean_free_path_along_best_axis_1e-16_ohm_m2": 14.1, "resistivity_times_mean_free_path_along_worst_axis_1e-16_ohm_m2": 46.6}, "ground_state": {"method": "r²SCAN", "program": "dft", "energy_above_hull_meV_per_atom": 73, "magnetic_order": "none"}, "notes_on_the_results": {"notes": ["The plasma frequency is 5.77 eV in the ab plane and 2.39 along c, with a root mean square of 4.91. On their own k-mesh, these sums have 0.34 states per eV and atom at the Fermi level.", "The resistivity times λ is 14.1 × 10⁻¹⁶ Ω m² in the ab plane and 46.6 along c, with a harmonic mean of 18.3.", "The remaining notes are on the crystal's structure and ground state.", "Another structure of this formula, one from Alexandria in space group Pnma, lies 20 meV per atom below the crystal."]}, "run_times": {"this_property": ["r²SCAN single point with band energies, 2 runs (6 atoms, 300 k-points): 10 s (bands at 72 k-points) and 12 s (bands at 147 k-points) on 4 vCPUs (AMD EPYC).", "r²SCAN single point with band energies, 5 runs (6 atoms, 300 k-points): from 10 s (bands at 320 k-points) to 21 s (bands at 936 k-points) on 16 vCPUs (AMD EPYC), summing to 62 s.", "BoltzTraP2, band interpolation and Boltzmann transport, 4 runs (6 atoms, 5 bands): from 8 s (72 irreducible k-points) to 13 s (936 irreducible k-points) on 4 vCPUs, summing to 38 s.", "Together these used 21 vCPU-minutes."]}}